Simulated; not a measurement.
{"property": "XPS core-level shifts at a defect", "host": "silicon", "formula": "Si", "space_group": "Fd-3m", "defect": "N on a site of Si next to a vacancy of Si", "symbol": "N_Si–v_Si(+1)", "charge": 1, "series": ["Core-level shifts of N in silicon", "Core-level shifts of the host's atoms around a guest on a site of Si next to a vacancy of Si in silicon"], "method": "Every value is calculated by DFT, and not measured, in the plane-wave PAW program VASP 6.6.1. The cell has 216 sites, on a lattice from r²SCAN in our DFT code, with one mean-value k-point, a cutoff of 410 eV and the PAW files N and Si_GW. The start is the lowest state of this charge in an earlier search of many sites, shapes and spins, in r²SCAN and HSE06. Its relaxation is in the meta-GGA r²SCAN, as a closed shell. That state's bonds, charges and core levels are used to choose at most three atoms, within 5.5 Å of the defect. On that structure, r²SCAN, the screened hybrid HSE06 and the GGA PBEsol give each one's binding energy as the difference of two total energies (ΔSCF), without and with a whole core hole. Its electron leaves the cell, the valence electrons relax, and the atoms and the other core electrons are held. The hole has no spin, and there is no spin–orbit coupling. Such an energy holds a constant of the PAW file, so only its shift is given, from a reference in the same supercell. Our own code aligns each cell with the perfect one by its far atoms' core levels, and takes out the potential of a charged defect's images, as Kumagai and Oba's point charges (Phys. Rev. B 89, 195205) in the crystal's calculated static permittivity. The warm-ups start from neutral atoms' density, which in a charged cell draws a harmless warning from VASP's mixer (BRMIX).", "definitions": "A positive shift is to a higher binding energy. It's that between two peaks of one sample, with one Fermi level, in the limit of few defects. A defect that moves the Fermi level also moves all the peaks together, which isn't counted. A charged defect's own potential is counted, with no screening by free carriers or by a nearby defect of the other sign. The initial-state part is from the Kohn–Sham core level in the ground state, and the screening part is the rest, which is negative where the electrons screen the hole better than at the reference. The final state is the one that an SCF with a closed shell reached, and there are no satellites, widths or intensities. Few atoms lie beside a dilute defect, so a shift doesn't show that its peak could be seen. A small v is a vacancy.", "lab_check": "This method missed its lab check, whose mark was a mean miss of 25%. On 36 shifts of a host's atom with one or two known bonds changed, r²SCAN's mean miss was 0.63 eV, or 56% of the measured shifts' mean size (59% in HSE06 and 52% in PBEsol). Of the 34 that were measured at 0.3 eV or more, it gave 33 the right sign and 1 almost no shift, but it gave the smaller shift of Si–H in silicon the wrong sign. All are lines of O, C, Si, Ge or As, so no metal's line was checked, and none was measured at a lone defect in a bulk crystal. They are of the same bond at a surface, at an interface or in a film, where its strain, screening and charge differ. Our shift was too large in 13 of the 14 where our defect was charged (mostly O–H), and too small in 15 of the 22 where it was neutral. On 6 shifts between two forms of a guest, mostly in heavily doped or implanted samples, r²SCAN's mean miss was 2.55 eV (89%), with every sign right. Most of that miss is from two shifts in SiO₂ between forms of opposite charge, which it made about 2.5 times too large.", "known_error": "In our tests in r²SCAN, a cell about twice as large moved 35 shifts at 16 charged defects by a mean 0.02 eV (1.5% of their mean size) and at most 0.08, and 12 shifts at 6 neutral ones by a mean 0.04 eV (6%) and at most 0.15, at a deep defect in silicon. A cutoff of 600 eV with harder PAW files for the light elements moved 20 shifts by a mean 0.01 eV (0.7%). Like atoms' core levels in the perfect cells differ by up to 0.04 eV, and mostly by under 0.01, so a shift of under 0.1 eV means little. Searching 61 defects again, with three times the random moves, found a lower state at 7 of their 183 stable charges (4%).", "notes": ["With one k-point, atoms that should be alike beside a deep defect in silicon can differ in their places and shifts, and the most shifted of them is the one given. ", "In our tests on a few gas molecules, the frozen core of this PAW file for Si made Si 2p shifts about 10% larger than all-electron ΔSCF's in PySCF with bonds to F or Cl, and about 20% with bonds to O."], "lines": [{"line": "N 1s", "atom": "N1", "which": "the defect's own N", "neighbours_in_r²SCAN": "3 Si at 1.84 Å", "against": "the line of N_Si(-1) in the same crystal", "shift_eV": {"r²SCAN": 0.84, "HSE06": 0.85, "PBEsol": 0.75}, "agreement_between_methods": "The three methods agree on the sign. They span 0.10 eV, or 12% of their mean size.", "parts_in_r²SCAN_eV": {"initial_state": 0.65, "screening": 0.19}, "alignment_and_images_included_in_r²SCAN_eV": 0.34, "reference_sites_in_r²SCAN": [{"neighbours": "3 Si at 1.83 Å"}]}, {"line": "Si 2p", "atom": "Si2", "which": "the Si whose bonds the defect changes most, or one of several such, which is on or near a site of its own, 1.8 Å from the nearest part of the defect", "neighbours_in_r²SCAN": "1 N at 1.84 Å and 3 Si at 2.37 to 2.42 Å", "against": "the line of Si in the perfect crystal", "shift_eV": {"r²SCAN": 1.13, "HSE06": 1.15, "PBEsol": 1.03}, "agreement_between_methods": "The three methods agree on the sign. They span 0.12 eV, or 11% of their mean size.", "parts_in_r²SCAN_eV": {"initial_state": 1.03, "screening": 0.1}, "alignment_and_images_included_in_r²SCAN_eV": 0.1, "reference_sites_in_r²SCAN": [{"neighbours": "4 Si at 2.36 Å"}]}], "structure_in_r²SCAN": {"shape": "One N lies 0.57 Å from a 4-fold site of Si, with 3 Si at 1.84 Å. A 4-fold site of Si is empty, 2.93 Å from the N.", "largest_force_eV_per_Å": 0.03, "triplet_above_the_closed_shell_at_this_structure_and_k_point_eV": 0.57, "nearest_and_most_shifted_atoms": {"columns": "atom, x, y and z (Å from the defect's middle), and initial-state shift (eV; N 1s and Si 2p) from its own site in the perfect crystal, or for one of the defect's own atoms from its reference", "rows": ["N1 0.845 0.845 -0.845 +0.65", "Si2 1.742 -0.483 -1.741 +1.03", "Si3 1.742 1.742 0.483 +1.03", "Si4 -0.483 1.741 -1.741 +1.03", "Si5 0.366 -2.207 2.207 +0.75", "Si6 -2.208 0.368 2.208 +0.74", "Si7 -2.208 -2.209 -0.368 +0.75", "Si8 3.241 3.241 -0.568 +0.03", "Si9 0.568 3.241 -3.241 +0.03", "Si10 3.241 0.568 -3.241 +0.03", "Si11 -2.054 3.121 -0.517 +0.30", "Si12 3.121 -2.054 -0.517 +0.30", "Si13 3.121 0.517 2.055 +0.30", "Si14 -2.054 0.517 -3.121 +0.30", "Si15 0.517 -2.054 -3.121 +0.30", "Si16 0.517 3.122 2.055 +0.30", "Si17 1.800 -0.826 3.486 +0.35", "Si18 -3.486 -0.825 -1.801 +0.35"]}, "references": {"N_Si(-1)": "One N lies 0.76 Å from a 4-fold site of Si, with 3 Si at 1.83 Å."}, "primitive_cell_Å": ["0.0000 2.7221 -2.7221", "-2.7221 -2.7221 0.0000", "0.0000 2.7221 2.7221"], "supercell_matrix": [[-3, -6, -3], [-3, 0, 3], [-3, 0, -3]], "nearest_image_Å": 16.3}, "run_times": ["r²SCAN relaxation in VASP, with core levels and a triplet's single point, 2 runs (215 to 216 atoms): 1,553 to 2,711 s each on 16 vCPUs (AMD EPYC, Intel Xeon).", "r²SCAN relaxation of the perfect cell in VASP, with core levels and Bader charges (216 atoms): 645 s on 16 vCPUs (AMD EPYC).", "r²SCAN single point in VASP, and its Bader charges in critic2 (216 atoms): 600 s on 16 vCPUs (AMD EPYC).", "r²SCAN single points without a core hole and with each, in VASP, from a semilocal warm-up, 3 runs (215 to 216 atoms): 972 to 2,076 s each on 16 vCPUs (AMD EPYC).", "HSE06 single point without a core hole, in VASP, from a semilocal warm-up, 3 runs (215 to 216 atoms): 1,399 to 1,891 s each on 16 vCPUs (AMD EPYC).", "HSE06 single point with a core hole, in VASP, from a semilocal warm-up, 4 runs (215 to 216 atoms): 1,426 to 2,032 s each on 16 vCPUs (AMD EPYC, Intel Xeon).", "PBEsol single points without a core hole and with each, in VASP, from a semilocal warm-up, 3 runs (215 to 216 atoms): 415 to 941 s each on 16 vCPUs (AMD EPYC).", "PBEsol single point without a core hole, in VASP, from a semilocal warm-up (216 atoms): 205 s on 16 vCPUs (AMD EPYC)."]}